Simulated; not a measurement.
{"material": "amorphous Si₃₆As₂₄Te₄₀", "nominal_atomic_percent": {"As": 24.0, "Si": 36.0, "Te": 40.0}, "how_its_cells_were_made": "A learned potential (a NEP) cooled 6 melts of about 100 atoms (starting temperature 1200 K) at 0.7 K/ps, under 0.3 GPa, and another, PET-MAD, annealed them. VASP, in r²SCAN+rVV10 without spin, then relaxed each glass's atoms and volume at 0 K. The melts were cooled under a load, which was chosen to bring six trial glasses near their measured densities. So fast a quench leaves more disorder than a real glass has, and the composition may really crystallise or unmix.", "cell": "Number 5 of 6. One cell's values scatter about the glass's.", "atoms_in_the_cell": {"As": 24, "Si": 36, "Te": 40}, "structure": {"method": "A learned potential's quench, last relaxed in r²SCAN+rVV10 by our DFT code.", "cubic_cell_side_angstrom": 14.39, "positions_angstrom": {"As": [[0.14, 5.45, 0.57], [11.02, 4.93, 1.16], [2.81, 4.62, 4.53], [14.29, 11.13, 7.29], [4.05, 2.68, 9.82], [2.48, 2.69, 2.94], [11.22, 4.67, 6.06], [11.12, 8.35, 3.15], [7.11, 4.33, 8.16], [13.48, 2.04, 11.77], [1.24, 14.33, 5.4], [10.9, 1.12, 2.71], [8.74, 10.63, 4.44], [3.34, 6.19, 12.05], [4.16, 3.03, 5.92], [6.07, 0.42, 13.22], [11.54, 8.36, 7.03], [10.68, 9.31, 0.4], [1.89, 1.77, 8.98], [8.83, 14.12, 2.93], [10.26, 0.29, 11.16], [6.84, 5.71, 14.27], [1.72, 8.63, 13.7], [3.55, 5.97, 1.63]], "Si": [[7.64, 7.03, 1.8], [8.49, 12.14, 6.24], [0.79, 10.41, 9.42], [12.68, 6.55, 5.88], [10.54, 11.59, 0.99], [9.73, 3.01, 1.88], [2.76, 3.98, 11.43], [0.71, 8.38, 3.2], [10.82, 9.38, 12.41], [9.94, 8.68, 5.21], [4.08, 8.84, 13.98], [4.63, 6.55, 14.03], [7.67, 7.58, 13.0], [11.5, 0.52, 0.47], [6.3, 8.32, 11.19], [2.09, 4.19, 1.1], [4.24, 1.0, 0.32], [1.83, 10.57, 0.66], [5.08, 6.47, 10.52], [13.07, 5.16, 2.43], [9.63, 0.42, 13.48], [2.03, 10.57, 6.39], [2.07, 1.98, 6.59], [4.65, 4.16, 7.98], [7.83, 6.64, 7.76], [0.85, 3.83, 5.68], [9.84, 6.42, 2.57], [0.74, 13.34, 7.51], [9.45, 5.34, 4.59], [10.18, 12.16, 3.29], [13.12, 7.15, 3.69], [8.88, 12.61, 13.98], [8.2, 7.09, 5.48], [8.39, 14.28, 5.29], [1.57, 7.27, 1.26], [11.51, 13.78, 6.68]], "Te": [[13.04, 9.09, 13.67], [7.51, 9.24, 0.56], [7.51, 8.89, 9.0], [6.21, 7.34, 3.92], [8.01, 3.5, 3.71], [2.82, 13.7, 8.93], [4.82, 10.2, 11.96], [14.06, 8.17, 9.96], [7.96, 0.91, 9.91], [13.23, 2.29, 0.03], [8.29, 2.44, 14.24], [3.9, 6.55, 8.27], [5.01, 2.66, 2.07], [12.64, 12.71, 0.15], [3.22, 10.14, 8.63], [0.12, 11.95, 11.26], [2.4, 2.45, 13.49], [0.05, 10.69, 2.49], [0.23, 4.35, 11.11], [0.06, 5.51, 7.42], [12.39, 12.79, 4.49], [2.28, 8.33, 5.21], [10.25, 12.04, 8.01], [11.77, 9.7, 10.02], [9.03, 11.29, 11.79], [10.03, 1.4, 6.42], [2.91, 13.82, 1.65], [5.97, 0.23, 6.03], [6.01, 13.62, 10.8], [6.81, 4.59, 10.73], [3.01, 12.41, 4.91], [1.94, 12.56, 13.44], [6.47, 12.78, 0.4], [11.1, 2.82, 10.99], [6.18, 12.11, 7.27], [10.37, 6.27, 8.28], [13.32, 3.19, 4.06], [13.21, 0.45, 8.23], [9.93, 6.97, 12.19], [4.07, 10.08, 1.78]]}}, "density": {"method": "The volume that VASP's r²SCAN+rVV10 gave after the learned potential's quench.", "known_error": "It was about 4% under the measured density in 32 chalcogenide glasses and films.", "g_per_cm3": 4.41}, "thermal_conductivity": {"method": "Calculated by the harmonic theory of Allen and Feldman, in r²SCAN+rVV10 without spin, by our plane-wave PAW DFT code. That relaxed the cell's atoms again at its volume, to 0.003 eV/Å, and found its force constants by perturbation theory, at 300 eV and Γ. They were interpolated to 4×4×4 wavevectors, with the long-ranged forces of the Born charges. A mode's diffusivity sums its couplings to the others by the heat flux, and we gave that sum's delta function a Gaussian's standard deviation of 0.46 meV, which is four spacings of the lower half of the modes. The modes have Bose–Einstein statistics, and the structure is frozen at every temperature. Anharmonicity, the long free paths of sound waves, any electrons' heat and a film's interfaces are left out.", "known_error": "It usually reads low, and it failed its check on changes. For about 35 chalcogenide glasses and films at room temperature, it gave a median of about 0.75 of the measured value, and 0.6 to 1.15 for eight in ten. Most bulk selenides read about 0.7, as did Ge₂Sb₂Te₅, the best-measured film, while one laboratory's films and two Te-rich glasses mostly read high. It followed the changes among bulk Ge–Ga–Se glasses, but among like tellurides it did worse than assuming none. Other temperatures are unchecked, and many such glasses soften or crystallise below 600 K.", "at_300_k_w_per_m_k": 0.141, "along_x_y_and_z_at_300_k_w_per_m_k": [0.145, 0.134, 0.142], "by_temperature_w_per_m_k": {"100 K": 0.125, "150 K": 0.133, "200 K": 0.137, "250 K": 0.139, "300 K": 0.141, "400 K": 0.142, "500 K": 0.143, "600 K": 0.143}}, "dielectric_response": {"method": "Perturbation theory in r²SCAN+rVV10 by our DFT code, on one shifted k-point, with the ions' part from the harmonic modes at Γ. One soft mode can dominate that part in a cell.", "known_error": "These weren't checked against measurements, and defect levels in a quenched cell's gap can inflate them. In 99 chalcogenide cells the electronic constant was a median 6% above that of a method in VASP, and the static one 9%. In this cell, the program warned that the k-points may be too few for this response.", "electronic_dielectric_constant": 11.4, "static_dielectric_constant": 15.0, "mean_born_charges_e": {"As": -0.36, "Si": 1.39, "Te": -1.03}}, "run_times": ["r²SCAN+rVV10 relaxation, perturbation theory with a field and Allen–Feldman sums in our DFT code (100 atoms): 740 s on 16 vCPUs (AMD EPYC)."]}